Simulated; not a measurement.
{"formula": "VNi6Pt", "space_group": "P-6m2", "property": "magnetocrystalline anisotropy and orbital moments", "method": {"name": "r²SCAN with spin–orbit coupling, in the projected form, by second variation, summed by tetrahedra, without the spins' canting", "program": "dft", "known_error": "On 20 ferromagnetic metals in our tests, given their measured structures and orders, it had the measured easy direction for 16 and the anisotropy constant within a factor of two for 10, but another order can reverse its sign. r²SCAN has no unique form for spins that can tilt. On 60 random magnets with small cells, in the DFT code but with smearing, older PAW data and coarser k-meshes, the spin–orbit part in its multicollinear form, which we trust less, differed from the projected form's by a median of 21%, and had the other sign for 6."}, "notes": ["With so heavy an element, second variation can be a third off a self-consistent result.", "The anisotropy is for 0 K, and includes the dipolar energy. We haven't tested the orbital moments against measurements.", "An element's sites are numbered as they come in the structure.", "The remaining notes are on the crystal's structure and ground state.", "r²SCAN can give a metal moments that are too large, or that the real one lacks, and can choose the wrong order."], "structure": {"cell": {"a": 5.053, "c": 4.107}, "sites": [["V", "1a", 0, 0, 0], ["Ni", "3j", 0.5036, 0.4964, 0], ["Ni", "3k", 0.8329, 0.1671, 0.5], ["Pt", "1d", "1/3", "2/3", 0.5]], "relaxed_in": "r²SCAN", "starting_structure": "a calculated one from the Alexandria database"}, "values": {"anisotropy_constant_MJ_per_m3": -3.25, "anisotropy_energy_meV_per_magnetic_atom": -1.8, "easy_plane_at_right_angles_to": "c", "direction_is_clear_of_the_k_point_error": true, "spin_magnetisation_T": 0.09, "orbital_moments_μB": {"spins along c": {"V": -0.013, "Ni1": 0.016, "Ni2": 0.005, "Pt": 0.06}, "spins along a": {"V": 0.003, "Ni1": 0.013, "Ni2": 0.019, "Pt": 0.07}}}, "ground_state": {"method": "r²SCAN", "program": "dft", "energy_above_hull_meV_per_atom": 112, "magnetic_order": "ferrimagnetic"}, "notes_on_the_results": {"notes": ["Spin–orbit coupling is added to the collinear state by second variation. In r²SCAN the spin moments within atomic spheres are V −0.97, Ni1 0.32, Ni2 0.27, Pt 0.19 μB. The magnetic atoms are taken to be those of V.", "The spins lie in the plane at right angles to c. Along c they cost 1.84 meV per magnetic atom more, so K = −3.25 MJ/m³, to within about 0.29 from the k-points and how they are summed.", "In meV per magnetic atom, the energy along a less that along c is made of −1.51 from spin–orbit coupling in second variation with smearing, −0.33 from removing the smearing and +0.00 from the dipolar fields between the atoms (without a sample's shape). Half the change in each element's spin–orbit energy is V +0.06, Ni +0.56, Pt −1.86. That splits what two elements cause together equally between them, and would add up to the first part if second order were exact.", "Orbital moments are means over a site's atoms, projected on orthogonalised (Löwdin) atomic orbitals, in second variation, and positive where parallel to the atom's spin.", "The anisotropy field 2|K|/M would be 92.0 T, but no field, magnetic hardness or energy product is given as a value where μ₀M is under 0.2 T.", "The dipolar part is summed over the spin density of the run without spin–orbit coupling. It leaves out each atom's field on itself, taking an atom to be all the points that lie nearest to it.", "In its projected form, r²SCAN sees the spin density only along the direction that is being tested, so a tilt of the spins away from that direction has no exchange field. Symmetry lets the spins cant when they lie along some of these directions. The projected form leaves out the energy of that canting, which can exceed the whole anisotropy, and reverse its sign.", "The finest k-mesh has 15,552 points. The directions' energies are summed on it by tetrahedra, which have no smearing but converge more slowly with the k-mesh. The density, the spin and orbital moments and the elements' shares have a Gaussian smearing of 0.1 eV. The PAW data and the cutoff, of 627 eV, are the defaults of the DFT code."]}, "run_times": {"this_property": ["r²SCAN single point (8 atoms, 576 k-points, spin-polarised): 35 s on 4 vCPUs (Intel Xeon).", "NumPy and SciPy, dipolar sum over the spin density: 5 s on 4 vCPUs (Intel Xeon).", "r²SCAN single point with force-theorem magnetic anisotropy, continued from the converged state, 2 runs (8 atoms, 576 k-points, spin-polarised): 4.7 min (4,608-point k-mesh for the non-self-consistent bands) and 9.4 min (15,552-point k-mesh for the non-self-consistent bands) on 4 vCPUs (Intel Xeon).", "Together these used 59 vCPU-minutes."]}}